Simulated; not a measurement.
{"material": "bilayer GeAs₂Te₄", "family": "van der Waals bilayers", "design": {"layer": "GeAs2Te4"}, "method": "The DFT code. r²SCAN+rVV10 with PAW at 500 eV (700 eV for the lattice) and 0.1 eV of Gaussian smearing, on two layers in about 14 Å or more of vacuum. The lattice and atoms are relaxed, and again with the layers pressed up to 1.2 Å closer, and the lower minimum is kept. Then one layer is moved in steps of 0.1 to 0.25 Å, and the planes of atoms are nudged. Band gaps are found on a k-mesh, where any spin–orbit shift is r²SCAN's, and any shift to HSE06 is interpolated from a mesh that may be coarser.", "check_against_measurements": {"summary": "Against the shear modes of few-layer graphene, hBN and 18 stacks of chalcogenides, measured by Raman scattering or pump and probe, the mean shear stiffness was 38% off in a change between two of them, and it met the check's bar only without Bi₂Te₃ (Zhao et al., 2014), which had been set aside beforehand. It was too low in every case, and by 26 to 62% in the tellurides, among them MnBi₂Te₄ (Bartram et al., 2022), the only magnet or ternary, and one crystal's softer direction was threefold off (Froehlicher et al., 2017). Against breathing modes the normal stiffness was too low in 17 of 20 crystals, and most of its error is from Bi₂Te₃ and MnBi₂Te₄, whose measurements others contradict. The gap was 0.15 Å wider on average than 26 bulk crystals' (Crystallography Open Database), or 0.08 Å without the four whose outermost atoms are pnictogens. The work of separation missed its bar, and at 0.19 J/m² off in a change did no better than predicting none.", "properties": {"shear stiffness": {"bar": "met", "least_change_taken_as_resolved": "40%"}, "normal stiffness": {"bar": "missed, with an error in a change of 76% on all 20 crystals, against a bar of 28%, and 104% for predicting no change", "least_change_taken_as_resolved": "80%"}, "gap between the layers": {"bar": "missed, with an error in a change of 0.33 Å, against a bar of 0.15, and 0.64 for predicting no change", "least_change_taken_as_resolved": "0.35 Å"}}, "failed": {"work of separation": "an error in a change of 0.19 J/m², against a bar of 0.10 and 0.19 for predicting no change"}}, "no_result": "The stack is not at a minimum: its energy falls as some of its planes move.", "run_times": ["r²SCAN+rVV10 relaxation of the lattice in the DFT code, 2 runs (14 atoms): 83 to 131 s each on 16 vCPUs (AMD EPYC).", "r²SCAN+rVV10 relaxation, 3 runs (7 to 14 atoms): 11 to 39 s each on 16 vCPUs (AMD EPYC).", "r²SCAN+rVV10 single points, 9 runs (14 atoms): 119 to 807 s each on 16 vCPUs (AMD EPYC, Intel Xeon)."]}